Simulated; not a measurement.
{"formula": "HfTi3Nb", "space_group": "P-1", "property": "orbital make-up of the electronic states", "method": {"name": "r²SCAN, with Löwdin's projections of the states", "program": "our DFT code", "known_error": "In our tests on 61 crystals, our DFT code and VASP agreed within 0.05 eV on a centre and 1 point on a share nine times in ten, but another choice of orbitals often changes a share by 10 to 60% of itself, and typically moves a centre by 0.1 eV, or by 0.3 for an early metal's d and 0.7 for a metal's p."}, "notes": ["Our DFT code projects the states on free atoms' orbitals, made orthogonal by Löwdin's method, and our own script averages over energy, so counts and shares are approximate.", "A shell's centre is the mean energy of the middle 80% of its filled states, over all its element's atoms, and its marks are the means around their 10% and 90% points. Its count includes its share of the bonds, so a formally empty shell has one too.", "Energies are from the Fermi level, and states are counted down to −17 eV. A shell may have gaps between its marks, so its centre is a mean and needn't be a level. Weight in a distant band can pull a mark far out, and the centre too.", "Densities of states are of both spins, and are converged to about 5%, except beside narrow peaks and in dips. Those at the Fermi level are averaged over about 0.1 eV, so beside a steep edge they take in its tail.", "The rest of the states lies in shells that aren't named, such as most elements' outer s, or in no orbital, as between the atoms. Most metals' empty p shells aren't projected on, so their neighbours' counts and shares take in part of that weight.", "These states are calculated without spin–orbit coupling, which would split Hf 5d."], "values": {"filled_shells": {"Hf 5d": {"electrons_per_atom": 3.2, "centre_eV": -1.69, "lower_mark_eV": -3.1, "upper_mark_eV": -0.4}, "Ti 3d": {"electrons_per_atom": 2.9, "centre_eV": -1.3, "lower_mark_eV": -2.7, "upper_mark_eV": -0.3}, "Nb 4d": {"electrons_per_atom": 4.4, "centre_eV": -1.67, "lower_mark_eV": -3.1, "upper_mark_eV": -0.4}}, "states_at_the_fermi_level_per_eV_per_atom": 1.16, "mean_states_per_eV_per_atom_in_ranges_from_the_fermi_level": {"−1.5 to 0 eV": 1.31, "−0.3 to 0 eV": 1.09, "0 to 0.3 eV": 1.16, "0 to 1.5 eV": 1.42}, "shares_at_the_fermi_level_percent": {"Ti 3d": 55, "Nb 4d": 20, "Hf 5d": 13, "the rest": 12}, "states_at_the_fermi_level_per_eV_per_atom_of_its_element": {"Hf 5d": 0.77, "Ti 3d": 1.07, "Nb 4d": 1.18}}, "structure": {"cell": {"a": 2.932, "b": 5.644, "c": 11.656, "alpha": 81.25, "beta": 84.94, "gamma": 75.94}, "sites": [["Hf", "2i", 0.0674, 0.0225, 0.3041], ["Ti", "2i", 0.1949, 0.1516, 0.9104], ["Ti", "2i", 0.2254, 0.449, 0.7018], ["Ti", "2i", 0.3584, 0.2736, 0.4901], ["Nb", "2i", 0.4105, 0.359, 0.0992]], "relaxed_in": "r²SCAN", "starting_structure": "a calculated one from the Alexandria database"}, "ground_state": {"method": "r²SCAN", "program": "our DFT code", "energy_above_hull_meV_per_atom": 81, "magnetic_order": "none"}, "notes_on_the_results": {"notes": ["Within 1.5 eV of the Fermi level the density of states, per eV and atom and averaged over about 0.1 eV, is highest (1.66) at −0.95 eV. Within 1.5 eV of the Fermi level it is lowest (0.95) at the lower end of that range."]}, "run_times": {"this_property": ["Our DFT code, r²SCAN single point with density of states (10 atoms, 252 k-points, 1,656-point k-mesh for the density of states): 83 s on 16 vCPUs (Intel Xeon)."]}}